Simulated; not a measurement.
{"formula": "YTaO4", "space_group": "P2/c", "property": "the gap in a hybrid whose share of exact exchange follows the crystal's screening", "method": {"name": "a dielectric-dependent hybrid, starting from the crystal as relaxed in r²SCAN", "program": "dft", "run_in": "DD-r²SCANH with spin–orbit coupling", "in_general": "DD-r²SCANH is r²SCAN with a share 1/ε∞ of exact exchange at every range. Elements beyond Ni bring spin–orbit coupling, except beside some lanthanides. Zero-point motion, narrowing wide gaps by up to 1 eV, is omitted. Allowing for both, over 39 solids (Riemelmoser et al., 2026, Nat. Commun. 17, 8323) its mean error was 0.1 eV for gaps under 4.5 eV and 0.4 above. HSE06 rivals it only below 2 eV. The DFT code gives the permittivity and the levels, and our own scripts find the band edges among them.", "caveats": ["This hybrid has no fitted number, but its authors chose r²SCAN as its base by agreement with measured band gaps, and this crystal may have been among those compared."]}, "notes": ["The DFT code calculated the crystal as relaxed in r²SCAN, with no atom moved, in the dielectric-dependent hybrid DD-r²SCANH, which here is r²SCAN with 23.3% exact exchange at every range."], "structure": {"cell": {"a": 5.115, "b": 5.459, "c": 5.305, "beta": 96.46}, "sites": [["Y", "2e", 0, 0.234, 0.25], ["Ta", "2f", 0.5, 0.6947, 0.25], ["O", "4g", 0.2512, 0.0841, 0.5994], ["O", "4g", 0.2683, 0.4367, 0.9925]], "relaxed_in": "r²SCAN", "starting_structure": "a measured one from the Crystallography Open Database"}, "values": {"band_gap_by_DD-r²SCANH_in_eV": 6.63, "excess_of_the_least_direct_gap_over_the_band_gap_by_DD-r²SCANH_in_eV": 0.42, "electronic_permittivity_by_r²SCAN": 4.3}, "notes_on_the_results": {"notes": ["That share is the inverse of the electronic permittivity, which by perturbation theory in r²SCAN is 4.30, the mean of the principal values 4.17, 4.20 and 4.53.", "Band gap in DD-r²SCANH, with spin–orbit coupling: 6.63 eV, indirect, from Γ to a point near k = (0.35, 0.5, 0.37). The least direct gap is 7.06 eV, at a point near k = (0.27, 0.29, 0.29). Without the coupling the band gap is 6.65 eV. Here k is in the reciprocal axes of the conventional cell."]}, "run_times": {"this_calculation": ["r²SCAN DFPT permittivity and Born charges with their ground state (12 atoms, 72 k-points, further k-points of its own for the field's response): 8 s on 16 vCPUs (AMD EPYC).", "r²SCAN-based global hybrid single point with band energies (12 atoms, 40 k-points, bands at 8 k-points): 37 s on 16 vCPUs (AMD EPYC).", "r²SCAN+SOC single point with band energies (12 atoms, 48 k-points, with a search for the band edges over many further k-points): 11 s on 16 vCPUs (AMD EPYC).", "r²SCAN-based global hybrid+SOC single point with band energies (12 atoms, 40 k-points, bands at 3 k-points): 2.8 min on 16 vCPUs (AMD EPYC).", "Together these used 59 vCPU-minutes."]}}